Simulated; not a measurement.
{"formula": "BaSrHfNbO6", "space_group": "F-43m", "property": "band gap", "method": {"name": "HSE06, without phonons or spin–orbit coupling", "program": "dft", "known_error": "We have no test on such magnets, and in our tests on 44 magnetic insulators of 3d metals HSE06 missed the measured gap by 0.7 eV on average."}, "notes": ["Whether the gap is direct is judged in the zone of the magnetic cell, which is twice as large as the crystal's primitive cell and folds its bands.", "An atomic sphere holds only a third to three quarters of a 4d or 5d ion's spin.", "The remaining notes are on the crystal's structure and ground state.", "Without a U, r²SCAN can turn an insulating oxide or halide with moments into a metal.", "r²SCAN can give a metal moments that are too large, or that the real one lacks, and can choose the wrong order."], "caution": "Some of these results are doubtful; see the notes after them.", "structure": {"cell": {"a": 8.217}, "sites": [["Ba", "4a", 0, 0, 0], ["Sr", "4b", 0.5, 0.5, 0.5], ["Hf", "4c", 0.25, 0.25, 0.25], ["Nb", "4d", 0.75, 0.75, 0.75], ["O", "24g", 0.5031, 0.25, 0.25]], "relaxed_in": "r²SCAN", "starting_structure": "a calculated one from the Materials Project"}, "values": {"band_gap_eV": 0.11, "gap_type": "indirect", "least_direct_gap_eV": 0.99, "sizes_of_the_largest_moments_within_atomic_spheres_μB": {"Nb": 0.41}}, "ground_state": {"method": "r²SCAN", "program": "dft", "energy_above_hull_meV_per_atom": 54, "band_gap_eV": 0.0, "band_gap_with_spin_orbit_eV": 0.0, "magnetic_order": "antiferromagnetic", "kind_of_order_is_decided_in_this_method": false}, "notes_on_the_results": {"notes": ["HSE06's state is the lower of two that were found with the d or f orbitals filled differently, by 7 meV per atom.", "HSE06 can hold up moments and open a false gap in a compound of a 4d or 5d metal that is really a metal, as many ruthenates and molybdates are.", "The remaining notes are on the crystal's structure and ground state.", "The magnetic order is undecided, since the lowest states are too close to rank with confidence."]}, "run_times": {"this_property": ["HSE06 single point with band energies (20 atoms, 64 k-points, bands at 6 k-points, spin-polarised): 2.6 min on 16 vCPUs (AMD EPYC).", "HSE06 single point with band energies, 5 runs (20 atoms, 64 k-points, spin-polarised): from 67 s (bands at 19 k-points) to 1.9 min (bands at 18 k-points) on 32 vCPUs (AMD EPYC), summing to 6.8 min.", "PBEsol+U single point, 2 runs (20 atoms, 16 k-points, spin-polarised): 9 to 13 s each on 4 vCPUs (AMD EPYC).", "PBEsol+U search for the lowest filling of the orbitals (20 atoms, 16 k-points, spin-polarised, light settings): 79 s on 4 vCPUs (AMD EPYC).", "Together these used 4.4 vCPU-hours."]}}